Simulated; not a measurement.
{"formula": "Ca3Pd4Sn2P2", "space_group": "P-3m1", "property": "relaxed structure and formation energy", "method": {"name": "r²SCAN", "program": "dft", "known_error": "On alloys and other crystals with few anions or none in our tests, it missed measured formation enthalpies by 0.05 eV per atom and volumes by 1.5% on average. Its competing phases and elements may have used any of our builds. Put on one zero, their energies agreed within 0.13 meV per atom in nine of ten, but about one magnetic run in fifty ended in another state."}, "notes": ["A learned potential took the relaxation's first steps, and DFT finished it. No distortion of lower symmetry was looked for, except any that an order of spins or orbitals brings, so the crystal may be unstable against one.", "The values with spin–orbit coupling rest on a further run, with no atom moved. All the others leave it out.", "The hull is built from a list of measured and predicted phases of these elements, in the same method. Most of those were relaxed by a learned potential and then loosely by DFT, which in a few left the potential's cell as it was.", "In our tests the cohesive energies of 22 transition metals missed by 0.4 eV per atom on average, and a compound carries its elements' errors in proportion.", "The states at the Fermi level are averaged over about 0.1 eV.", "A label such as Ca1 counts that element's sites, in the structure's order.", "Our list of phases has no other structure of this formula, so none was compared.", "r²SCAN puts grey tin, the reference for Sn, about 0.1 eV per atom too far below white tin, the metal (against the real difference in Mehl et al., arXiv:2010.07168). So a metal's formation energy can be about 0.1 eV too high for each Sn atom, as our fit to measured intermetallics also finds, with a wide scatter. That changes its energy above the hull only where elemental Sn is a competing phase."], "structure": {"cell": {"a": 4.379, "c": 13.484}, "sites": [["Ca", "1a", 0, 0, 0], ["Ca", "2c", 0, 0, 0.2603], ["Pd", "2d", "1/3", "2/3", 0.1363], ["Pd", "2d", "1/3", "2/3", 0.6376], ["Sn", "2d", "1/3", "2/3", 0.4361], ["P", "2d", "1/3", "2/3", 0.8459]], "relaxed_in": "r²SCAN", "before_relaxation": {"source": "a calculated one from the Alexandria database", "space_group": "P-3m1", "cell": {"a": 4.413, "c": 13.531}, "sites": [["Ca", "1a", 0, 0, 0], ["Ca", "2c", 0, 0, 0.2589], ["Pd", "2d", "1/3", "2/3", 0.136], ["Pd", "2d", "1/3", "2/3", 0.64], ["Sn", "2d", "1/3", "2/3", 0.4355], ["P", "2d", "1/3", "2/3", 0.8459]]}}, "values": {"formation_energy_eV_per_atom": -0.851, "energy_above_hull_meV_per_atom": 88, "cohesive_energy_eV_per_atom": 4.12, "band_gap_eV": 0.0, "states_at_fermi_level_per_eV_per_atom": 0.23, "unenhanced_sommerfeld_coefficient_mJ_per_K2_per_mol_of_atoms": 0.53, "density_g_per_cm3": 6.27, "volume_Å3_per_atom": 20.36, "magnetic_order": "none", "formation_energy_with_spin_orbit_eV_per_atom": -0.847, "band_gap_with_spin_orbit_eV": 0.0, "states_at_fermi_level_with_spin_orbit_per_eV_per_atom": 0.23, "dimensions_of_bonding": 3, "is_polar": false, "nearest_neighbours_Å": {"Pd–P": 2.54, "Pd–Sn": 2.72, "Ca–Pd": 2.88}, "neighbours": {"Ca1": "6 Pd at 3.13 Å, 6 P at 3.27 Å and 2 Ca at 3.51 Å [CaP₆ octahedron, angles 84 to 96°]", "Ca2": "6 Pd (3 at 2.88 and 3 at 3.03 Å), 3 P at 2.91 Å, 3 Sn at 3.47 Å and 1 Ca at 3.51 Å", "Pd1": "3 P at 2.54 Å and 6 Ca (3 at 3.03 and 3 at 3.13 Å) [PdP₃ trigonal plane]", "Pd2": "4 Sn at 2.72 Å, 1 P at 2.81 Å and 3 Ca at 2.88 Å", "Sn": "4 Pd at 2.72 Å, 3 Sn at 3.06 Å and 3 Ca at 3.47 Å", "P": "4 Pd (3 at 2.54 and 1 at 2.81 Å) and 6 Ca (3 at 2.91 and 3 at 3.27 Å)"}, "shortest_distances_of_other_pairs_Å": {"Pd–Pd": 3.96}, "lowest_mixture_of_other_formulas": [{"formula": "CaPdP", "space_group": "Pmc2_1", "share_of_atoms": 0.545, "formation_energy_eV_per_atom": -1.133, "structure_is_by_analogy": true}, {"formula": "CaPdSn", "space_group": "Pnma", "share_of_atoms": 0.273, "formation_energy_eV_per_atom": -0.843, "structure_is_from": "the Materials Project"}, {"formula": "PdSn", "space_group": "Pnma", "share_of_atoms": 0.182, "formation_energy_eV_per_atom": -0.503, "structure_is_from": "the Materials Project"}], "energy_above_that_mixture_meV_per_atom": 88}, "notes_on_the_results": {"notes": ["Through its 6 P, Ca1 shares faces with 2 Ca, edges with 6 Ca and 6 Pd, and corners with 12 Ca (Ca–P–Ca 130°) and 12 Pd. Through its 3 P, Ca2 shares a face with 1 Ca, edges with 3 Pd, and corners with 12 Ca (Ca–P–Ca 98 to 130°) and 6 Pd. Through its 3 P, Pd1 shares edges with 6 Ca, and corners with 6 Ca and 9 Pd (Pd–P–Pd 95 to 119°). Through its 1 P, Pd2 shares corners with 6 Ca and 3 Pd (Pd–P–Pd 95°). That count leaves out Sn.", "The formation energy is relative to fcc Ca, fcc Pd (ferromagnetic in r²SCAN, unlike the real metal; the moments lower that metal by about 10 meV per Pd atom), grey Sn and black P (measured enthalpies usually start from red P or else from white P, which lies higher).", "No lower state came from starting with parallel spins."]}, "run_times": {"relaxation_and_ground_state": ["The learned potential PET-MAD, first guess at the structure, which DFT may not use (11 atoms): 15 s on 4 vCPUs (AMD EPYC).", "r²SCAN single point, 5 runs (11 atoms): from 15 s (50 k-points, spin-polarised) to 27 s (192 k-points, spin-polarised, light settings) on 4 vCPUs (Intel Xeon), summing to 98 s.", "r²SCAN relaxation (11 atoms, 225 k-points, 5 steps): 17 s on 16 vCPUs (Intel Xeon).", "r²SCAN single point with band energies (11 atoms, 225 k-points, bands at 111 k-points): 14 s on 16 vCPUs (Intel Xeon).", "r²SCAN single point with density of states (11 atoms, 144 k-points, 1,152-point k-mesh for the density of states): 10 s on 16 vCPUs (AMD EPYC).", "r²SCAN+SOC single point with density of states (11 atoms, 144 k-points, 1,152-point k-mesh for the density of states): 30 s on 16 vCPUs (AMD EPYC).", "Together these used 26 vCPU-minutes."]}}